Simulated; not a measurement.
{"formula": "Ag2InBSe4", "space_group": "I-4", "property": "point defect", "of": {"defect": "B vacancy"}, "method": {"name": "HSE06 supercell at one k-point, with the atoms held where r²SCAN left them after a search in PBEsol, and corrected for its size", "program": "VASP 6.6.1, with our DFT code for the band gap and the permittivities, and pydefect 0.10.1 for the correction"}, "notes": ["At a charge of −1 or above, the vacancy's holes can bond the anions around it in many ways. So further starting structures brought those anions together, or moved one towards the empty site. The most promising new structures, if any, were also relaxed in r²SCAN, and count where it finds them clearly lower. A still lower one isn't ruled out.", "The remaining notes are on the crystal's structure and ground state.", "r²SCAN puts Cu's and Ag's filled d levels too high, so such a compound's gap is typically 0.6 to 1.1 eV too narrow, and can close."], "caution": "Some of these results are doubtful; see the notes after them.", "structure": {"cell": {"a": 5.929, "c": 10.691}, "sites": [["Ag", "2a", 0, 0, 0], ["Ag", "2c", 0, 0.5, 0.25], ["In", "2b", 0, 0, 0.5], ["B", "2d", 0, 0.5, 0.75], ["Se", "8g", 0.2073, 0.2938, 0.8573]], "relaxed_in": "r²SCAN", "starting_structure": "a calculated one, made by putting other elements into a structure from the Materials Project or the Crystallography Open Database and relaxing it with the learned potential PET-OMat"}, "values": {"host_band_gap_eV": 1.51, "stable_charges": [0, -1, -2, -3], "transition_levels": [{"charges": "0/-1", "above_valence_band_eV": null, "below_conduction_band_eV": null}, {"charges": "-1/-2", "above_valence_band_eV": 1.07, "below_conduction_band_eV": 0.44}, {"charges": "-2/-3", "above_valence_band_eV": 1.18, "below_conduction_band_eV": 0.33}]}, "ground_state": {"method": "r²SCAN", "program": "our DFT code", "energy_above_hull_meV_per_atom": 32, "magnetic_order": "none"}, "notes_on_the_results": {"notes": ["Charges from +1 to −3 were calculated, in a supercell of 48 atoms whose images lie 10.8 Å apart. There, at one mean-value k-point, away from Γ, VASP relaxed 25 defect structures with PBEsol, and then, with r²SCAN, the best at each charge that the defect held. A relaxation stops, often at its first step in the second functional, once it is predicted to gain under 4 meV more in the first or 8 meV in the second, and that gain is counted. One that runs out of steps may have up to 50 meV left. The size correction (after Kumagai and Oba) uses a static permittivity taken as 10.8 to 11.5 by axis. In our DFT code's perturbation theory with r²SCAN a polar vibration is too near zero in frequency to fix the permittivity, and that vibration is taken as real and very soft.", "VASP then ran HSE06 on five of the defect's structures and on the perfect cell, with the atoms held. Those are the states that were stable in r²SCAN or might become so, and the hybrid hasn't tested any other charge. The valence-band top is the perfect cell's highest level, moved by r²SCAN's step from its k-point to the true top, and the gap of 1.5 eV is HSE06's by our DFT code.", "A carrier is widely spread in the hybrid. In so small a cell its exchange with itself and the size correction then make its level too deep, so that isn't settled. In our tests such acceptors came out 0.15 to 0.35 eV deeper than measured.", "A hybrid can put a charge's structures and spins in another order than r²SCAN does, and tends to favour bonds between anions. So any other one that r²SCAN had relaxed was to be repeated too, if by r²SCAN's differences of energy it would come within 0.2 eV of being stable in HSE06, or within 0.8 eV where it has more such bonds than r²SCAN's choice. That added one run, at a charge of −1. For the charge of −1, a state with one more such bond and no unpaired electron lies 0.28 eV below the first one that HSE06 ran, and takes its place. r²SCAN had put it 0.15 eV above its own choice.", "As the Fermi level rises through the gap, the defect's charge goes from 0 to −1, then −2, then −3. (0/−1) isn't settled, and came out 0.57 eV above the valence-band top and 0.94 eV below the conduction-band bottom. (−1/−2) lies 1.07 eV above the valence-band top and 0.44 eV below the conduction-band bottom. (−2/−3) lies 1.18 eV above the valence-band top and 0.33 eV below the conduction-band bottom. No positive state was found to be stable in the gap (though the crossing (+1/0) lies only 0.10 eV inside the valence band).", "Counting from the valence-band top, the study from r²SCAN's energies, in the same gap, has (+1/0) at 0.12 eV; (0/−1) at 0.15 eV; (−1/−2) at 0.91 eV; (−2/−3) at 1.33 eV. Not all of that study's levels are settled.", "At a charge of −3, its 4 nearest Se (at first 2.08 Å away) move about 0.05 Å outwards. At a charge of −2, with one unpaired electron and 35% of the atoms' spin on two Se, its 4 nearest Se (at first 2.08 Å away) move about 0.05 Å outwards. At a charge of −1, its 4 nearest Se (at first 2.08 Å away) move by up to 0.2 Å outwards and 0.3 Å inwards, and two Se have formed a bond of 2.52 Å. At a charge of 0, with one unpaired electron and 45% of the atoms' spin on two Se and one Ag, its 4 nearest Se (at first 2.08 Å away) move by up to 0.1 Å outwards and 0.3 Å inwards, and two Se have formed a bond of 2.45 Å.", "At a charge of 0 a carrier has a wide orbital, which in so small a cell gains up to 0.12 eV too much by exchange with itself, so it may be bound that much less.", "The charge −2 is stable by only 0.05 eV, which is within this method's error, so it may not be stable at all."], "on_the_method": {"known_error": "This sort of defect wasn't checked systematically, but donors' levels deeper than 0.1 eV were 0.3 eV from measured ones on average, and anion vacancies' 0.5 eV."}}, "run_times": {"this_property": ["Our DFT code, r²SCAN single point (8 atoms, 4×4×4 k-mesh): 5 s on 4 vCPUs (AMD EPYC).", "Our DFT code, HSE06 single point with band energies (8 atoms, 75 k-points, bands at 1 k-point): 52 s on 16 vCPUs (AMD EPYC).", "Our DFT code, r²SCAN single point with band energies (8 atoms, 5×5×5 k-mesh, bands at 4 k-points): 7 s on 4 vCPUs (AMD EPYC).", "Our DFT code, r²SCAN DFPT Γ-point phonons, permittivity and Born charges with their ground state (8 atoms, 128 k-points, 432-point k-mesh for the density and further k-points of its own for the field's response): 98 s on 16 vCPUs (AMD EPYC).", "pydefect, finite-size charge corrections, 36 runs: 2 to 4 s each on 4 vCPUs, summing to 85 s.", "Its runs, timed or not, include those on the perfect crystal, and the semilocal search for the defect's structures."]}}